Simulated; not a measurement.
{"series": "On surfaces of HfF₄, a metal atom takes 4 C₂H₅ in exchange for the surface's halide", "what_changes": "the face or the site", "about": "These values are gathered from the members' own records, and the series may have further members that aren't given here. A pair of members is compared in the methods that have both. The methods disagree on it if two put it in opposite orders, each by more than any stated margin, and it's otherwise too close to tell if one is within that margin. Signs are counted likewise. A percentage is null where the mean size is within the margin. Agreement between methods doesn't show that they're right.", "quantities": [{"quantity": "the energy to take up the last ligand from its acid, in eV", "methods_and_checks": ["A model of a step in thermal atomic layer etching. Materials and reagents are varied systematically, so this pair needn't be a known or workable etch. Each value is the energy of its equation's right side less the left, so a large positive one is a very unfavourable step. What isn't in square brackets is a gas. Each gas is the one written molecule, though some would condense or form dimers, as those of Al and Ga do strongly. Plane-wave PAW DFT, with no zero-point terms. Learned potentials proposed the structures, r²SCAN+rVV10 converged them, and any other method is a single point on those. RPBE has no dispersion term, so can put a state that dispersion binds, as it does a large adsorbed molecule, far too high. This sort missed our check against the temperatures at which chlorosilanes and TiCl₄ begin to etch fluoride powders, which tests only an order. Over 17 cases, the energy of an atom's whole removal from one flat face in r²SCAN+rVV10 put 28 of 38 like pairs (74%) in the measured order, where the mark was 75% and chance gives 50%. Those cases rest on seven slabs, and no other ligand or sort of surface was tested. With two or more ligands on the atom, one search alone can miss a far lower form. "], "members": [{"member": "HfF₄(-111)", "note": "[Hf with 3 C₂H₅] + C₂H₆ → [Hf with 4 C₂H₅] + HF. With 3 C₂H₅, a form with a ligand on a neighbouring atom may lie lower. With 4 C₂H₅, a form with a ligand on a neighbouring atom may lie lower. With 4 C₂H₅, a ligand is mainly bonded to a neighbouring Hf atom. This slab ends otherwise than ZrF₄'s of the same face, with two terminal F on the site for one, so their difference isn't the element's.", "r²SCAN+rVV10": 3.22, "HSE06-D3(BJ)": 3.12, "rev-vdW-DF2": 3.1, "RPBE": 3.51, "ωB97M-V": 3.16}, {"member": "HfF₄(100)", "note": "[Hf with 3 C₂H₅] + C₂H₆ → [Hf with 4 C₂H₅] + HF. With 3 C₂H₅, a form with a ligand on a neighbouring atom may lie lower. With 4 C₂H₅, a form with a ligand on a neighbouring atom may lie lower. With 4 C₂H₅, the bonding C of one lies under the surface, and no way there was calculated. So that state's energy isn't that of binding on top.", "r²SCAN+rVV10": 3.28, "HSE06-D3(BJ)": 3.14, "rev-vdW-DF2": 3.17, "ωB97M-V": 3.26}, {"member": "HfF₄(100) with one added HfF₄ unit", "note": "[Hf with 3 C₂H₅] + C₂H₆ → [Hf with 4 C₂H₅] + HF. It starts from a rebuilt surface, 0.09 eV below the prepared one in r²SCAN+rVV10, in which the Hf atom has 6 F as neighbours. HSE06-D3(BJ), rev-vdW-DF2 and above all RPBE put the prepared surface below the rebuilt one, which shifts their values wherever only one side is rebuilt. With 3 C₂H₅, a form with a ligand on a neighbouring atom may lie lower. With 3 C₂H₅, a ligand is mainly bonded to a neighbouring Hf atom. With 4 C₂H₅, a form with a ligand on a neighbouring atom may lie lower. With 4 C₂H₅, the Hf atom has moved 2.1 Å from its place in the rebuilt surface. With 4 C₂H₅, a ligand is mainly bonded to a neighbouring Hf atom.", "r²SCAN+rVV10": 3.15, "HSE06-D3(BJ)": 2.98, "rev-vdW-DF2": 3.02, "RPBE": 3.21, "ωB97M-V": 3.11}, {"member": "amorphous HfF₄", "note": "[Hf with 3 C₂H₅] + C₂H₆ → [Hf with 4 C₂H₅] + HF. With 3 C₂H₅, a form with a ligand on a neighbouring atom may lie lower. With 4 C₂H₅, a form with a ligand on a neighbouring atom may lie lower. Its own record lists a doubt.", "r²SCAN+rVV10": 3.1, "HSE06-D3(BJ)": 2.9, "rev-vdW-DF2": 2.98, "ωB97M-V": 3.08}]}, {"quantity": "the energy for the atom to leave with its ligands, in eV", "methods_and_checks": ["A model of a step in thermal atomic layer etching. Materials and reagents are varied systematically, so this pair needn't be a known or workable etch. Each value is the energy of its equation's right side less the left, so a large positive one is a very unfavourable step. What isn't in square brackets is a gas. Each gas is the one written molecule, though some would condense or form dimers, as those of Al and Ga do strongly. Plane-wave PAW DFT, with no zero-point terms. Learned potentials proposed the structures, r²SCAN+rVV10 converged them, and any other method is a single point on those. RPBE has no dispersion term, so can put a state that dispersion binds, as it does a large adsorbed molecule, far too high. This sort missed our check against the temperatures at which chlorosilanes and TiCl₄ begin to etch fluoride powders, which tests only an order. Over 17 cases, the energy of an atom's whole removal from one flat face in r²SCAN+rVV10 put 28 of 38 like pairs (74%) in the measured order, where the mark was 75% and chance gives 50%. Those cases rest on seven slabs, and no other ligand or sort of surface was tested. With two or more ligands on the atom, one search alone can miss a far lower form. "], "members": [{"member": "HfF₄(-111)", "note": "[Hf with 4 C₂H₅] → [vacancy] + Hf(C₂H₅)₄. With 4 C₂H₅, a form with a ligand on a neighbouring atom may lie lower. With 4 C₂H₅, a ligand is mainly bonded to a neighbouring Hf atom. This slab ends otherwise than ZrF₄'s of the same face, with two terminal F on the site for one, so their difference isn't the element's.", "r²SCAN+rVV10": 2.07, "HSE06-D3(BJ)": 1.99, "rev-vdW-DF2": 1.51, "RPBE": -0.73, "ωB97M-V": 2.08}, {"member": "HfF₄(100)", "note": "[Hf with 4 C₂H₅] → [vacancy] + Hf(C₂H₅)₄. With 4 C₂H₅, a form with a ligand on a neighbouring atom may lie lower. With 4 C₂H₅, the bonding C of one lies under the surface, and no way there was calculated. So that state's energy isn't that of binding on top.", "r²SCAN+rVV10": 2.4, "HSE06-D3(BJ)": 2.01, "rev-vdW-DF2": 1.43, "ωB97M-V": 2.46}, {"member": "HfF₄(100) with one added HfF₄ unit", "note": "[Hf with 4 C₂H₅] → [vacancy] + Hf(C₂H₅)₄. It starts from a rebuilt surface, 0.09 eV below the prepared one in r²SCAN+rVV10, in which the Hf atom has 6 F as neighbours. HSE06-D3(BJ), rev-vdW-DF2 and above all RPBE put the prepared surface below the rebuilt one, which shifts their values wherever only one side is rebuilt. With 4 C₂H₅, a form with a ligand on a neighbouring atom may lie lower. With 4 C₂H₅, the Hf atom has moved 2.1 Å from its place in the rebuilt surface. With 4 C₂H₅, a ligand is mainly bonded to a neighbouring Hf atom.", "r²SCAN+rVV10": 1.88, "HSE06-D3(BJ)": 1.59, "rev-vdW-DF2": 1.18, "ωB97M-V": 1.9}, {"member": "amorphous HfF₄", "note": "[Hf with 4 C₂H₅] → [vacancy] + Hf(C₂H₅)₄. With 4 C₂H₅, a form with a ligand on a neighbouring atom may lie lower. Its own record lists a doubt.", "r²SCAN+rVV10": 2.37, "HSE06-D3(BJ)": 2.16, "rev-vdW-DF2": 1.61, "ωB97M-V": 2.46}]}, {"quantity": "the energy of the whole removal from this site, in eV", "methods_and_checks": ["A model of a step in thermal atomic layer etching. Materials and reagents are varied systematically, so this pair needn't be a known or workable etch. Each value is the energy of its equation's right side less the left, so a large positive one is a very unfavourable step. What isn't in square brackets is a gas. Each gas is the one written molecule, though some would condense or form dimers, as those of Al and Ga do strongly. Plane-wave PAW DFT, with no zero-point terms. Learned potentials proposed the structures, r²SCAN+rVV10 converged them, and any other method is a single point on those. RPBE has no dispersion term, so can put a state that dispersion binds, as it does a large adsorbed molecule, far too high. This sort missed our check against the temperatures at which chlorosilanes and TiCl₄ begin to etch fluoride powders, which tests only an order. Over 17 cases, the energy of an atom's whole removal from one flat face in r²SCAN+rVV10 put 28 of 38 like pairs (74%) in the measured order, where the mark was 75% and chance gives 50%. Those cases rest on seven slabs, and no other ligand or sort of surface was tested. With two or more ligands on the atom, one search alone can miss a far lower form. "], "members": [{"member": "HfF₄(-111)", "note": "[surface] + 4 C₂H₆ → [vacancy] + Hf(C₂H₅)₄ + 4 HF. This slab ends otherwise than ZrF₄'s of the same face, with two terminal F on the site for one, so their difference isn't the element's.", "r²SCAN+rVV10": 13.11, "HSE06-D3(BJ)": 12.48, "rev-vdW-DF2": 12.24, "RPBE": 11.3, "ωB97M-V": 12.9}, {"member": "HfF₄(100)", "note": "[surface] + 4 C₂H₆ → [vacancy] + Hf(C₂H₅)₄ + 4 HF.", "r²SCAN+rVV10": 13.8, "HSE06-D3(BJ)": 12.91, "rev-vdW-DF2": 12.58, "RPBE": 10.95, "ωB97M-V": 13.63}, {"member": "HfF₄(100) with one added HfF₄ unit", "note": "[surface] + 4 C₂H₆ → [vacancy] + Hf(C₂H₅)₄ + 4 HF. It starts from a rebuilt surface, 0.09 eV below the prepared one in r²SCAN+rVV10, in which the Hf atom has 6 F as neighbours. HSE06-D3(BJ), rev-vdW-DF2 and above all RPBE put the prepared surface below the rebuilt one, which shifts their values wherever only one side is rebuilt.", "r²SCAN+rVV10": 12.36, "HSE06-D3(BJ)": 11.29, "rev-vdW-DF2": 11.16, "RPBE": 9.36, "ωB97M-V": 12.21}, {"member": "amorphous HfF₄", "note": "[surface] + 4 C₂H₆ → [vacancy] + Hf(C₂H₅)₄ + 4 HF. Its own record lists a doubt.", "r²SCAN+rVV10": 13.15, "HSE06-D3(BJ)": 12.41, "rev-vdW-DF2": 12.12, "RPBE": 10.85, "ωB97M-V": 13.0}], "agreement": {"margin": 0.03, "all methods but RPBE": {"on_each_member's_sign": {"agree": 4, "disagree": 0}, "on_each_pair's_order": {"agree": 5, "disagree": 1}}, "all methods": {"on_each_member's_sign": {"agree": 4, "disagree": 0}, "on_each_pair's_order": {"agree": 4, "disagree": 2}}, "HSE06-D3(BJ) against r²SCAN+rVV10": {"on_each_member's_sign": {"agree": 4, "disagree": 0}, "on_each_pair's_order": {"agree": 5, "disagree": 1}, "mean_difference": -0.833, "mean_absolute_difference_as_percent_of_the_mean_size": 6.4, "mean_absolute_difference_in_changes_between_members_as_percent_of_their_mean_size": 33.7}, "rev-vdW-DF2 against r²SCAN+rVV10": {"on_each_member's_sign": {"agree": 4, "disagree": 0}, "on_each_pair's_order": {"agree": 5, "disagree": 1}, "mean_difference": -1.08, "mean_absolute_difference_as_percent_of_the_mean_size": 8.2, "mean_absolute_difference_in_changes_between_members_as_percent_of_their_mean_size": 28.0}, "ωB97M-V against r²SCAN+rVV10": {"on_each_member's_sign": {"agree": 4, "disagree": 0}, "on_each_pair's_order": {"agree": 6, "disagree": 0}, "mean_difference": -0.17, "mean_absolute_difference_as_percent_of_the_mean_size": 1.3, "mean_absolute_difference_in_changes_between_members_as_percent_of_their_mean_size": 4.6}, "RPBE against r²SCAN+rVV10": {"on_each_member's_sign": {"agree": 4, "disagree": 0}, "on_each_pair's_order": {"agree": 4, "disagree": 2}, "mean_difference": -2.49, "mean_absolute_difference_as_percent_of_the_mean_size": 19.0, "mean_absolute_difference_in_changes_between_members_as_percent_of_their_mean_size": 94.5}}}, {"quantity": "the energy to take up the last ligand from another reagent, in eV", "methods_and_checks": ["A model of a step in thermal atomic layer etching. Materials and reagents are varied systematically, so this pair needn't be a known or workable etch. Each value is the energy of its equation's right side less the left, so a large positive one is a very unfavourable step. What isn't in square brackets is a gas. Each gas is the one written molecule, though some would condense or form dimers, as those of Al and Ga do strongly. Plane-wave PAW DFT, with no zero-point terms. Learned potentials proposed the structures, r²SCAN+rVV10 converged them, and any other method is a single point on those. RPBE has no dispersion term, so can put a state that dispersion binds, as it does a large adsorbed molecule, far too high. This sort missed our check against the temperatures at which chlorosilanes and TiCl₄ begin to etch fluoride powders, which tests only an order. Over 17 cases, the energy of an atom's whole removal from one flat face in r²SCAN+rVV10 put 28 of 38 like pairs (74%) in the measured order, where the mark was 75% and chance gives 50%. Those cases rest on seven slabs, and no other ligand or sort of surface was tested. With two or more ligands on the atom, one search alone can miss a far lower form. "], "members": [{"member": "HfF₄(-111)", "note": "[Hf with 3 C₂H₅] + Zn(C₂H₅)₂ → [Hf with 4 C₂H₅] + ZnF(C₂H₅). With 3 C₂H₅, a form with a ligand on a neighbouring atom may lie lower. With 4 C₂H₅, a form with a ligand on a neighbouring atom may lie lower. With 4 C₂H₅, a ligand is mainly bonded to a neighbouring Hf atom. This slab ends otherwise than ZrF₄'s of the same face, with two terminal F on the site for one, so their difference isn't the element's.", "r²SCAN+rVV10": 1.9, "HSE06-D3(BJ)": 1.9, "rev-vdW-DF2": 1.84, "RPBE": 2.23, "ωB97M-V": 1.89}, {"member": "HfF₄(100)", "note": "[Hf with 3 C₂H₅] + Zn(C₂H₅)₂ → [Hf with 4 C₂H₅] + ZnF(C₂H₅). With 3 C₂H₅, a form with a ligand on a neighbouring atom may lie lower. With 4 C₂H₅, a form with a ligand on a neighbouring atom may lie lower. With 4 C₂H₅, the bonding C of one lies under the surface, and no way there was calculated. So that state's energy isn't that of binding on top.", "r²SCAN+rVV10": 1.96, "rev-vdW-DF2": 1.9, "ωB97M-V": 2.0}, {"member": "HfF₄(100) with one added HfF₄ unit", "note": "[Hf with 3 C₂H₅] + Zn(C₂H₅)₂ → [Hf with 4 C₂H₅] + ZnF(C₂H₅). It starts from a rebuilt surface, 0.09 eV below the prepared one in r²SCAN+rVV10, in which the Hf atom has 6 F as neighbours. HSE06-D3(BJ), rev-vdW-DF2 and above all RPBE put the prepared surface below the rebuilt one, which shifts their values wherever only one side is rebuilt. With 3 C₂H₅, a form with a ligand on a neighbouring atom may lie lower. With 3 C₂H₅, a ligand is mainly bonded to a neighbouring Hf atom. With 4 C₂H₅, a form with a ligand on a neighbouring atom may lie lower. With 4 C₂H₅, the Hf atom has moved 2.1 Å from its place in the rebuilt surface. With 4 C₂H₅, a ligand is mainly bonded to a neighbouring Hf atom.", "r²SCAN+rVV10": 1.83, "HSE06-D3(BJ)": 1.76, "rev-vdW-DF2": 1.75, "ωB97M-V": 1.84}, {"member": "amorphous HfF₄", "note": "[Hf with 3 C₂H₅] + Zn(C₂H₅)₂ → [Hf with 4 C₂H₅] + ZnF(C₂H₅). With 3 C₂H₅, a form with a ligand on a neighbouring atom may lie lower. With 4 C₂H₅, a form with a ligand on a neighbouring atom may lie lower. Its own record lists a doubt.", "r²SCAN+rVV10": 1.78, "HSE06-D3(BJ)": 1.68, "rev-vdW-DF2": 1.71, "ωB97M-V": 1.81}]}, {"quantity": "the energy of the whole removal from this site by that reagent, in eV", "methods_and_checks": ["A model of a step in thermal atomic layer etching. Materials and reagents are varied systematically, so this pair needn't be a known or workable etch. Each value is the energy of its equation's right side less the left, so a large positive one is a very unfavourable step. What isn't in square brackets is a gas. Each gas is the one written molecule, though some would condense or form dimers, as those of Al and Ga do strongly. Plane-wave PAW DFT, with no zero-point terms. Learned potentials proposed the structures, r²SCAN+rVV10 converged them, and any other method is a single point on those. RPBE has no dispersion term, so can put a state that dispersion binds, as it does a large adsorbed molecule, far too high. This sort missed our check against the temperatures at which chlorosilanes and TiCl₄ begin to etch fluoride powders, which tests only an order. Over 17 cases, the energy of an atom's whole removal from one flat face in r²SCAN+rVV10 put 28 of 38 like pairs (74%) in the measured order, where the mark was 75% and chance gives 50%. Those cases rest on seven slabs, and no other ligand or sort of surface was tested. With two or more ligands on the atom, one search alone can miss a far lower form. "], "members": [{"member": "HfF₄(-111)", "note": "[surface] + 4 Zn(C₂H₅)₂ → [vacancy] + Hf(C₂H₅)₄ + 4 ZnF(C₂H₅). This slab ends otherwise than ZrF₄'s of the same face, with two terminal F on the site for one, so their difference isn't the element's.", "r²SCAN+rVV10": 7.84, "HSE06-D3(BJ)": 7.61, "rev-vdW-DF2": 7.17, "RPBE": 6.17, "ωB97M-V": 7.85}, {"member": "HfF₄(100)", "note": "[surface] + 4 Zn(C₂H₅)₂ → [vacancy] + Hf(C₂H₅)₄ + 4 ZnF(C₂H₅).", "r²SCAN+rVV10": 8.52, "HSE06-D3(BJ)": 8.04, "rev-vdW-DF2": 7.52, "RPBE": 5.82, "ωB97M-V": 8.58}, {"member": "HfF₄(100) with one added HfF₄ unit", "note": "[surface] + 4 Zn(C₂H₅)₂ → [vacancy] + Hf(C₂H₅)₄ + 4 ZnF(C₂H₅). It starts from a rebuilt surface, 0.09 eV below the prepared one in r²SCAN+rVV10, in which the Hf atom has 6 F as neighbours. HSE06-D3(BJ), rev-vdW-DF2 and above all RPBE put the prepared surface below the rebuilt one, which shifts their values wherever only one side is rebuilt.", "r²SCAN+rVV10": 7.09, "HSE06-D3(BJ)": 6.42, "rev-vdW-DF2": 6.09, "ωB97M-V": 7.17}, {"member": "amorphous HfF₄", "note": "[surface] + 4 Zn(C₂H₅)₂ → [vacancy] + Hf(C₂H₅)₄ + 4 ZnF(C₂H₅). Its own record lists a doubt.", "r²SCAN+rVV10": 7.87, "HSE06-D3(BJ)": 7.54, "rev-vdW-DF2": 7.05, "RPBE": 5.72, "ωB97M-V": 7.95}]}]}